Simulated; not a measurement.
{"material": "Pm-3m NiAl(110) on Fm-3m GdSb(100)", "family": "joints between two conductors", "design": {"substrate": "GdSb", "film": "NiAl", "fit": 1}, "method": "One abrupt interface between two stoichiometric slabs in vacuum, at 0 K, with the film strained to the substrate. Indices are on the axes of each space group's standard setting. Each crystal was relaxed beforehand in r²SCAN+rVV10 in VASP. The learned potential PET-MAD ranked its faces and endings, and with D3 chose the arrangement, and but for magnetic metals and some other magnets set the film's thinning and inner displacements and each slab's far face, which DFT holds as they are. r²SCAN+rVV10 in our DFT code (PAW, 480 eV, dipole correction) relaxed up to 6 Å on each side of the interface, and the same atoms of each slab alone, for up to three pairs of endings. The values are those of the pair with the highest work of separation less the cost of its two cuts, which is the potential's less what the bare slabs gain in DFT.", "check_against_measurements": {"summary": "The works were compared with published values for 30 pairs. The 6 pairs of solid elements, whose values rest on estimated surface energies, were 0.27 J/m² off (root mean square), but the 24 of a metal on a carbide, nitride or boride, mostly measured as liquid drops and then raised by 28% (the median by which the solid metals' calculated surface energies exceed their liquids' measured surface tensions), were 1.3 J/m² too high on average, and their differences hardly beat predicting none (1.15 against 1.26 J/m²). The work functions of 41 faces, nearly all of elements, were 0.31 eV off, and 0.11 eV too low on average. Works between other compounds, and the distance, are unchecked. About a fifth of the library was added after this comparison: most of its magnets, ordered alloys and semimetals, every crystal of over 24 atoms, and those with Pr, Nd or a noble gas.", "properties": {"work of separation": {"bar": "missed, with an error in a change of 1.18 J/m², against a bar of 0.45 and 1.44 for predicting no change", "least_change_taken_as_resolved": "1.45 J/m²"}, "contact potential": {"bar": "missed, with an error in a change of 0.41 eV, against a bar of 0.30 and 0.82 for predicting no change", "least_change_taken_as_resolved": "0.45 eV"}}}, "known_limit": "Where our DFT code holds a lanthanide's 4f shell in the core, it uses pslibrary's PAW files with an added f projector. That projector was set by agreement with VASP, so a repeat in VASP isn't wholly independent.", "warnings": ["The 4f electrons of Gd are held in the core, as for a trivalent atom, by pslibrary's PAW files with an added f projector that was set by agreement with VASP.", "Nothing tests how far the two crystals would react in time, or whether this interface could be grown. Other faces, endings or oxygen contents can give very different values."], "caution": "Some of these results are doubtful; see the notes after them.", "substrate": {"formula": "GdSb", "space_group": "Fm-3m", "lattice_lengths_A": [6.228, 6.228, 6.228], "face": "(100)", "cells_in_the_ending": 1, "outer_planes_before_relaxing": "GdSb, GdSb at 3.1 Å", "on_the_relaxed_bare_face": "each element's outermost atom lies at a depth of 0.0 Å for Sb and 0.2 Å for Gd", "bare_work_function_eV": 4.11}, "film": {"formula": "NiAl", "space_group": "Pm-3m", "lattice_lengths_A": [2.857, 2.857, 2.857], "face": "(110)", "cells_in_the_ending": 1, "outer_planes_before_relaxing": "NiAl, NiAl at 2.0 Å", "on_the_relaxed_bare_face": "each element's outermost atom lies at a depth of 0.0 Å for Al and 0.2 Å for Ni", "note": "The lattice lengths are the unstrained crystal's, and the bare levels the strained film's.", "bare_work_function_eV": 4.92}, "fit": "10 cells of NiAl(110) on 6 of GdSb(100), with [1-11] along [01-3], in 116.4 Å² and 168 atoms; the film is strained by +3.4% and −2.5% in the plane and −1.1% along its normal", "values": {"work_of_separation_J_per_m2": 1.62, "shortest_distance_across_A": 2.63, "contact_potential_eV": 0.81}, "standard_errors": {}, "definitions": {"work_of_separation_J_per_m2": "The energy to part the interface into two relaxed slabs, with the film still strained.", "shortest_distance_across_A": "The shortest distance between an atom of the substrate and one of the film.", "contact_potential_eV": "The film's work function less the substrate's, on the bare faces that join."}, "search": ["the learned potential PET-MAD, with D3's dispersion, relaxed 32 placings, and has a work of separation of 1.62 J/m² for this one", "GdSb ends, before relaxing and in one cell of its face, in GdSb, GdSb at 3.1 Å", "NiAl ends, before relaxing and in one cell of its face, in NiAl, NiAl at 2.0 Å", "the potential has no spin, and was given Y in place of Gd"], "other_endings": [], "bonding": "shortest distance across 2.63 Å (Ni–Sb, the film's atom first); contacts within 1.17 times their covalent radii and 0.7 Å of both atoms' shortest: Ni–Sb 6.9 per nm² at 2.63–2.96 Å, Ni–Gd 6.9 per nm² at 2.72–3.35 Å, Al–Sb 5.2 per nm² at 2.73–2.89 Å, Al–Gd 9.5 per nm² at 2.86–3.39 Å", "structure": {"cell_A": [[4.404, 8.808, 0.0], [-8.808, 8.808, 0.0], [0.0, 0.0, 35.84]], "symbols": "Gd Sb Gd Sb Gd Sb Gd Sb Gd Sb Gd Sb Gd Sb Gd Sb Gd Sb Gd Sb Gd Sb Gd Sb Gd Sb Gd Sb Gd Sb Gd Sb Gd Sb Gd Sb Gd Sb Gd Sb Gd Sb Gd Sb Gd Sb Gd Sb Ni Al Ni Al Ni Al Ni Al Ni Al Ni Al Ni Al Ni Al Ni Al Ni Al Ni Al Ni Al Ni Al Ni Al Ni Al Ni Al Ni Al Ni Al Ni Al Ni Al Ni Al Ni Al Ni Al Ni Al Ni Al Ni Al Ni Al Ni Al Ni Al Ni Al Ni Al Ni Al Ni Al Ni Al Ni Al Ni Al Ni Al Ni Al Ni Al Ni Al Ni Al Ni Al Ni Al Ni Al Ni Al Ni Al Ni Al Ni Al Ni Al Ni Al Ni Al Ni Al Ni Al Ni Al Ni Al Ni Al Ni Al Ni Al Ni Al Ni Al", "substrate_atoms": 48, "positions_from_the_learned_potential_A": [[-2.21, 6.61, 7.22], [-4.41, 4.41, 6.97], [-4.4, 4.41, 10.12], [-2.2, 6.61, 10.2], [-2.18, 6.61, 13.26], [-4.41, 4.43, 13.15], [-4.4, 4.55, 16.13], [-2.11, 6.54, 16.33], [-2.21, 11.02, 7.22], [-4.41, 8.82, 6.97], [-4.4, 8.81, 10.12], [-2.2, 11.02, 10.2], [-2.19, 11.01, 13.3], [-4.37, 8.81, 13.26], [-4.3, 8.77, 16.37], [-2.04, 11.11, 16.46], [-6.61, 6.61, 7.22], [-4.41, 13.22, 6.97], [-4.4, 13.22, 10.12], [-6.61, 6.61, 10.2], [-6.62, 6.65, 13.26], [-4.39, 13.22, 13.19], [-4.38, 13.22, 16.18], [-2.27, 15.48, 16.36], [-6.61, 11.02, 7.22], [-0.0, 0.01, 6.97], [0.0, 0.01, 10.12], [-6.61, 11.02, 10.2], [-6.57, 10.98, 13.27], [-0.01, 0.01, 13.26], [4.34, 8.87, 16.38], [-6.49, 10.97, 16.36], [2.2, 6.61, 7.22], [-0.0, 4.41, 6.97], [0.0, 4.41, 10.12], [2.2, 6.61, 10.2], [2.21, 6.61, 13.29], [0.03, 4.39, 13.16], [0.04, 4.27, 16.13], [2.08, 6.52, 16.47], [-2.21, 2.21, 7.22], [-0.0, 8.82, 6.97], [0.0, 8.81, 10.12], [-2.2, 2.21, 10.2], [-2.19, 2.21, 13.26], [0.01, 8.81, 13.2], [0.02, 8.81, 16.22], [-2.26, 2.29, 16.33], [-7.23, 10.12, 28.71], [-0.85, 1.76, 28.87], [-0.19, 0.43, 26.76], [0.91, 2.64, 26.82], [-7.23, 10.12, 24.82], [-0.85, 1.76, 24.81], [-0.19, 0.45, 22.82], [0.9, 2.65, 22.84], [-7.26, 10.16, 20.86], [-0.88, 1.81, 20.85], [-0.15, 0.4, 19.07], [0.9, 2.6, 18.82], [0.25, 3.96, 28.71], [-2.17, 4.4, 28.87], [-1.51, 3.08, 26.76], [-0.41, 5.28, 26.82], [0.25, 3.96, 24.82], [-2.17, 4.4, 24.81], [-1.52, 3.1, 22.83], [-0.4, 5.29, 22.81], [0.25, 3.96, 20.85], [-2.17, 4.4, 20.79], [-1.47, 3.09, 18.75], [-0.42, 5.3, 18.92], [-5.03, 14.53, 28.71], [1.35, 6.16, 28.87], [2.02, 4.84, 26.76], [3.12, 7.04, 26.82], [-5.03, 14.53, 24.82], [1.35, 6.16, 24.81], [2.02, 4.85, 22.82], [3.12, 7.05, 22.84], [-5.03, 14.55, 20.88], [1.37, 6.17, 20.8], [2.0, 4.88, 18.76], [3.16, 7.09, 18.9], [-1.07, 6.6, 28.71], [-3.49, 7.04, 28.87], [-2.83, 5.72, 26.76], [-1.73, 7.92, 26.82], [-1.07, 6.6, 24.82], [-3.49, 7.04, 24.81], [-2.82, 5.7, 22.83], [-1.72, 7.91, 22.83], [-1.07, 6.6, 20.81], [-3.46, 6.99, 20.85], [-2.87, 5.71, 18.75], [-1.79, 7.94, 18.82], [2.46, 8.36, 28.71], [0.03, 8.8, 28.87], [0.69, 7.48, 26.76], [1.79, 9.68, 26.82], [2.46, 8.36, 24.82], [0.03, 8.8, 24.81], [0.7, 7.49, 22.81], [1.79, 9.7, 22.83], [2.47, 8.37, 20.88], [0.03, 8.8, 20.81], [0.69, 7.55, 18.84], [1.85, 9.67, 18.82], [-2.39, 9.24, 28.71], [-4.81, 9.68, 28.87], [-4.15, 8.36, 26.76], [-3.05, 10.56, 26.82], [-2.39, 9.24, 24.82], [-4.81, 9.68, 24.81], [-4.15, 8.35, 22.83], [-3.05, 10.56, 22.85], [-2.41, 9.24, 20.88], [-4.87, 9.73, 20.89], [-4.19, 8.4, 19.07], [-3.1, 10.52, 18.9], [1.13, 11.01, 28.71], [-1.29, 11.45, 28.87], [-0.63, 10.12, 26.76], [0.47, 12.33, 26.82], [1.14, 11.0, 24.82], [-1.29, 11.44, 24.81], [-0.64, 10.12, 22.81], [0.47, 12.32, 22.82], [1.13, 11.01, 20.81], [-1.3, 11.44, 20.81], [-0.62, 10.06, 18.84], [0.48, 12.31, 18.91], [-3.71, 11.89, 28.71], [-6.13, 12.33, 28.87], [-5.47, 11.0, 26.76], [-4.37, 13.21, 26.82], [-3.71, 11.88, 24.82], [-6.13, 12.33, 24.81], [-5.49, 11.02, 22.83], [-4.37, 13.21, 22.82], [-3.71, 11.86, 20.88], [-6.16, 12.34, 20.81], [-5.47, 11.02, 18.8], [-4.37, 13.2, 19.04], [-4.59, 4.84, 28.71], [-2.61, 14.09, 28.87], [-1.95, 12.77, 26.76], [-5.25, 6.16, 26.82], [-4.59, 4.84, 24.82], [-2.61, 14.09, 24.81], [-1.95, 12.76, 22.83], [-5.24, 6.14, 22.84], [-4.59, 4.83, 20.85], [-2.58, 14.07, 20.81], [-1.94, 12.73, 18.75], [-5.24, 6.2, 18.82], [-5.91, 7.48, 28.71], [-3.93, 16.73, 28.87], [-3.27, 15.41, 26.76], [-6.57, 8.8, 26.82], [-5.91, 7.48, 24.82], [-3.93, 16.73, 24.81], [-3.25, 15.39, 22.83], [-6.57, 8.8, 22.83], [-5.89, 7.45, 20.86], [-3.88, 16.69, 20.89], [-3.28, 15.39, 18.8], [-6.58, 8.8, 18.84]], "relaxed_positions_A": [[-2.21, 6.61, 7.22], [-4.41, 4.41, 6.97], [-4.4, 4.41, 10.12], [-2.2, 6.61, 10.2], [-2.19, 6.62, 13.26], [-4.41, 4.42, 13.17], [-4.4, 4.53, 16.16], [-2.11, 6.54, 16.38], [-2.21, 11.02, 7.22], [-4.41, 8.82, 6.97], [-4.4, 8.81, 10.12], [-2.2, 11.02, 10.2], [-2.2, 11.02, 13.28], [-4.38, 8.82, 13.28], [-4.3, 8.76, 16.42], [-2.06, 11.11, 16.51], [-6.61, 6.61, 7.22], [-4.41, 13.22, 6.97], [-4.4, 13.22, 10.12], [-6.61, 6.61, 10.2], [-6.61, 6.63, 13.28], [-4.4, 13.22, 13.23], [-4.39, 13.22, 16.25], [-2.25, 15.49, 16.4], [-6.61, 11.02, 7.22], [-0.0, 0.01, 6.97], [0.0, 0.01, 10.12], [-6.61, 11.02, 10.2], [-6.59, 10.99, 13.28], [-0.01, 0.0, 13.28], [4.33, 8.86, 16.42], [-6.53, 10.95, 16.4], [2.2, 6.61, 7.22], [-0.0, 4.41, 6.97], [0.0, 4.41, 10.12], [2.2, 6.61, 10.2], [2.21, 6.61, 13.28], [0.02, 4.39, 13.17], [0.02, 4.29, 16.16], [2.08, 6.51, 16.51], [-2.21, 2.21, 7.22], [-0.0, 8.82, 6.97], [0.0, 8.81, 10.12], [-2.2, 2.21, 10.2], [-2.2, 2.2, 13.26], [0.01, 8.81, 13.21], [0.01, 8.81, 16.24], [-2.27, 2.27, 16.38], [-7.24, 10.12, 28.78], [-0.86, 1.76, 28.94], [-0.19, 0.44, 26.83], [0.91, 2.64, 26.89], [-7.24, 10.12, 24.89], [-0.86, 1.76, 24.88], [-0.2, 0.45, 22.87], [0.9, 2.65, 22.89], [-7.27, 10.16, 20.89], [-0.89, 1.82, 20.9], [-0.16, 0.41, 19.12], [0.88, 2.63, 18.87], [0.25, 3.96, 28.78], [-2.18, 4.4, 28.94], [-1.52, 3.08, 26.83], [-0.42, 5.28, 26.89], [0.25, 3.96, 24.89], [-2.18, 4.4, 24.88], [-1.53, 3.09, 22.9], [-0.41, 5.29, 22.87], [0.26, 3.97, 20.89], [-2.18, 4.4, 20.86], [-1.5, 3.09, 18.78], [-0.43, 5.31, 18.98], [-5.04, 14.53, 28.78], [1.35, 6.16, 28.94], [2.01, 4.84, 26.83], [3.11, 7.04, 26.89], [-5.04, 14.53, 24.89], [1.35, 6.16, 24.88], [2.01, 4.85, 22.9], [3.11, 7.05, 22.9], [-5.05, 14.56, 20.93], [1.36, 6.17, 20.87], [1.99, 4.9, 18.8], [3.18, 7.08, 18.95], [-1.08, 6.6, 28.78], [-3.5, 7.04, 28.94], [-2.84, 5.72, 26.83], [-1.74, 7.92, 26.89], [-1.08, 6.6, 24.89], [-3.5, 7.04, 24.88], [-2.82, 5.71, 22.9], [-1.73, 7.91, 22.89], [-1.07, 6.61, 20.86], [-3.46, 6.98, 20.9], [-2.86, 5.71, 18.78], [-1.78, 7.94, 18.88], [2.45, 8.36, 28.78], [0.02, 8.8, 28.94], [0.69, 7.48, 26.83], [1.79, 9.68, 26.89], [2.45, 8.36, 24.89], [0.03, 8.8, 24.88], [0.7, 7.48, 22.88], [1.78, 9.7, 22.89], [2.46, 8.37, 20.92], [0.03, 8.8, 20.87], [0.7, 7.53, 18.89], [1.82, 9.67, 18.88], [-2.4, 9.24, 28.78], [-4.82, 9.68, 28.94], [-4.16, 8.36, 26.83], [-3.06, 10.56, 26.89], [-2.4, 9.24, 24.89], [-4.82, 9.68, 24.88], [-4.16, 8.34, 22.87], [-3.06, 10.56, 22.9], [-2.41, 9.23, 20.92], [-4.88, 9.73, 20.93], [-4.2, 8.39, 19.12], [-3.13, 10.52, 18.95], [1.13, 11.01, 28.78], [-1.3, 11.45, 28.94], [-0.64, 10.12, 26.83], [0.46, 12.33, 26.89], [1.13, 11.0, 24.89], [-1.3, 11.44, 24.88], [-0.65, 10.12, 22.88], [0.46, 12.32, 22.87], [1.12, 11.0, 20.86], [-1.31, 11.43, 20.87], [-0.65, 10.07, 18.89], [0.48, 12.3, 18.97], [-3.72, 11.89, 28.78], [-6.14, 12.33, 28.94], [-5.48, 11.0, 26.83], [-4.38, 13.21, 26.89], [-3.72, 11.88, 24.89], [-6.14, 12.33, 24.88], [-5.51, 11.02, 22.9], [-4.38, 13.21, 22.88], [-3.71, 11.86, 20.93], [-6.16, 12.34, 20.87], [-5.5, 11.03, 18.82], [-4.38, 13.2, 19.11], [-4.6, 4.84, 28.78], [-2.62, 14.09, 28.94], [-1.96, 12.77, 26.83], [-5.26, 6.16, 26.89], [-4.6, 4.84, 24.89], [-2.62, 14.09, 24.88], [-1.96, 12.76, 22.9], [-5.25, 6.14, 22.89], [-4.61, 4.83, 20.89], [-2.59, 14.07, 20.87], [-1.94, 12.7, 18.8], [-5.24, 6.17, 18.87], [-5.92, 7.48, 28.78], [-3.94, 16.73, 28.94], [-3.28, 15.41, 26.83], [-6.58, 8.8, 26.89], [-5.92, 7.48, 24.89], [-3.94, 16.73, 24.88], [-3.25, 15.39, 22.9], [-6.58, 8.8, 22.89], [-5.89, 7.45, 20.89], [-3.88, 16.68, 20.93], [-3.26, 15.38, 18.83], [-6.58, 8.8, 18.9]], "largest_force_eV_per_A": 0.013}, "notes_on_the_results": {"warnings": ["GdSb has few states at its Fermi level, which its faces, strain or doping can therefore move, and it's calculated without spin–orbit coupling."]}, "run_times": ["structure search with the learned potential PET-MAD and D3 (168 atoms): 163 s on 16 vCPUs (AMD EPYC).", "r²SCAN+rVV10 relaxation of a slab in our DFT code, 2 runs (48 to 168 atoms): 179 to 4,979 s each on 16 vCPUs (Intel Xeon).", "r²SCAN+rVV10 single point of a slab in our DFT code (168 atoms): 1,761 s on 60 vCPUs (AMD EPYC).", "r²SCAN+rVV10 single point of a slab in our DFT code (48 atoms): 319 s on 16 vCPUs (AMD EPYC).", "r²SCAN+rVV10 relaxation of a slab in our DFT code (120 atoms): 131 s on 16 vCPUs (Intel Xeon).", "r²SCAN+rVV10 single point of a slab in our DFT code (120 atoms): 426 s on 16 vCPUs (Intel Xeon)."]}